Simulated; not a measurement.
{"formula": "In(IO3)3", "space_group": "P6_3", "property": "orbital make-up of the electronic states", "method": {"name": "r²SCAN, with Löwdin's projections of the states", "program": "our DFT code", "known_error": "In our tests on 61 crystals, our DFT code and VASP agreed within 0.05 eV on a centre and 1 point on a share nine times in ten, but another choice of orbitals often changes a share by 10 to 60% of itself, and typically moves a centre by 0.1 eV, or by 0.3 for an early metal's d and 0.7 for a metal's p."}, "notes": ["Our DFT code projects the states on free atoms' orbitals, made orthogonal by Löwdin's method, and our own script averages over energy, so counts and shares are approximate.", "A shell's centre is the mean energy of the middle 80% of its filled states, over all its element's atoms, and its marks are the means around their 10% and 90% points. Its count includes its share of the bonds, so a formally empty shell has one too.", "What a shell has below the lowest energy that is counted, as in the 2s bands of N, O and F, is left out, so its count can be short.", "Energies are from the valence-band top, and states are counted down to −12 eV, or −17 for In 5s. A shell may have gaps between its marks, so its centre is a mean and needn't be a level. Weight in a distant band can pull a mark far out, and the centre too.", "The shares of the highest filled and the lowest empty state are means over any states that are degenerate with them. Those within 0.3 eV can differ, since a flatter band nearby can outweigh that state.", "The rest of the states lies in shells that aren't named, such as most elements' outer s, or in no orbital, as between the atoms.", "These states are calculated without spin–orbit coupling, which would split I 5p and In 5p.", "The remaining notes are on the crystal's structure and ground state.", "A real form can lie above another if it is made at high pressure or temperature. DFT can also misrank two forms, as r²SCAN puts rutile above anatase, and hcp Co above bcc.", "The gap in r²SCAN is typically 20 to 30% too narrow, by our tests."], "caution": "The crystal's structure or ground state is in some doubt; see the notes after the results.", "values": {"filled_shells": {"In 5s": {"electrons_per_atom": 0.5, "centre_eV": -5.35, "lower_mark_eV": -8.5, "upper_mark_eV": -2.5}, "In 5p": {"electrons_per_atom": 0.7, "centre_eV": -3.85, "lower_mark_eV": -6.9, "upper_mark_eV": -1.4}, "I 5p": {"electrons_per_atom": 2.2, "centre_eV": -4.65, "lower_mark_eV": -6.8, "upper_mark_eV": -2.0}, "O 2p": {"electrons_per_atom": 4.9, "centre_eV": -1.96, "lower_mark_eV": -5.3, "upper_mark_eV": -0.3}}, "shares_within_0.3_eV_of_the_valence_band_top_percent": {"O 2p": 87, "I 5p": 4, "the rest": 8}, "shares_within_0.3_eV_of_the_conduction_band_bottom_percent": {"I 5p": 51, "O 2p": 29, "In 5s": 5, "In 5p": 1, "the rest": 14}, "shares_of_the_highest_filled_state_percent": {"O 2p": 88, "I 5p": 4, "the rest": 8}, "shares_of_the_lowest_empty_state_percent": {"I 5p": 53, "O 2p": 26, "In 5s": 4, "In 5p": 1, "the rest": 15}}, "structure": {"cell": {"a": 9.617, "c": 5.29}, "sites": [["In", "2b", "1/3", "2/3", 0], ["I", "6c", 0.0191, 0.3342, 0.6401], ["O", "6c", 0.0558, 0.2289, 0.8841], ["O", "6c", 0.12, 0.5389, 0.7743], ["O", "6c", 0.1822, 0.714, 0.2415]], "relaxed_in": "r²SCAN", "starting_structure": "a measured one from the Crystallography Open Database"}, "ground_state": {"method": "r²SCAN", "program": "our DFT code", "energy_above_hull_meV_per_atom": 9, "magnetic_order": "none"}, "notes_on_the_results": {"notes": ["The remaining notes are on the crystal's structure and ground state.", "The crystal lies 9 meV per atom above another structure of this formula, a measured one (COD 4503557) in space group R-3."]}, "run_times": {"this_property": ["Our DFT code, r²SCAN single point with density of states (26 atoms, 45 k-points, 539-point k-mesh for the density of states): 66 s on 16 vCPUs (AMD EPYC)."]}}